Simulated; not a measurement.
{"formula": "YWO4", "space_group": "Cmmm", "property": "dielectric response", "method": {"name": "r²SCAN+U (U = 3 eV on W) finite displacements for the vibrations and the Born charges, by forces and Berry phases, and HSE06 perturbation theory for the electronic permittivity, at 0 K, in its magnetic order", "program": "dft", "known_error": "In our tests of this method on magnetic insulators in which HSE06 gave a value, most of them with a U, the electronic permittivity was typically 5% from the measured one (12 crystals, whose mean errors reached 10%), and the static one typically 7% (15, many measured at room temperature, whose mean errors reached 21%), but no tested crystal had a moment on a 4d or 5d metal."}, "notes": ["The indices and the reflectance, at normal incidence, hold well below the gap and above the vibrations, and the polarisability is by Clausius and Mossotti's relation. A single permittivity is a mean over directions, and the single index and the reflectance follow from the mean electronic permittivity. The principal indices are listed lowest first, and the birefringence is their spread.", "Tensors have x along a and y in the plane of a and b, and a Born tensor is that of the atom at its site's listed position, with a row for each direction of the field. An element's sites are numbered in the structure's order.", "The listed frequencies are harmonic, at Γ and transverse, with each degenerate set given once. Stability away from Γ wasn't calculated.", "The values leave out spin–orbit coupling.", "The remaining notes are on the crystal's structure and ground state.", "The gap in r²SCAN+U may be too narrow, but a U on Mo or W can also open a gap in a crystal that is really a metal.", "The magnetic orders were compared without spin–orbit coupling, which is strong on W, and can change which is lowest.", "r²SCAN+U can choose the wrong magnetic order, or give one to a crystal that really has none.", "A U can give moments to a compound with one d electron that really has none, as it does the metal SrVO₃, and VO₂, whose ions really pair."], "caution": "Some of these results are doubtful; see the notes after them.", "structure": {"cell": {"a": 6.79, "b": 6.983, "c": 3.308}, "sites": [["Y", "2a", 0, 0, 0], ["W", "2c", 0.5, 0, 0.5], ["O", "4h", 0.2215, 0, 0.5], ["O", "4i", 0, 0.3241, 0]], "relaxed_in": "r²SCAN+U (U = 3 eV on W)", "starting_structure": "a calculated one from the Alexandria database"}, "values": {"static_permittivity": 45.1, "electronic_permittivity": 4.47, "ionic_permittivity": 40.7, "refractive_index": 2.11, "principal_refractive_indices": [1.931, 2.186, 2.214], "birefringence": 0.283, "reflectance_below_the_gap": 0.128, "electronic_polarisability_Å3_per_formula_unit": 10.0, "static_permittivity_tensor": [[32.4, 0, 0], [0, 15.1, 0], [0, 0, 87.9]], "electronic_permittivity_tensor": [[4.78, 0, 0], [0, 3.73, 0], [0, 0, 4.9]], "born_charges_e": [{"site": "Y", "mean": 4.5, "tensor": [[4.99, 0, 0], [0, 4.57, 0], [0, 0, 3.94]]}, {"site": "W", "mean": 6.33, "tensor": [[7.55, 0, 0], [0, 3.37, 0], [0, 0, 8.06]]}, {"site": "O1", "mean": -2.83, "tensor": [[-5.02, 0, 0], [0, -1.13, 0], [0, 0, -2.34]]}, {"site": "O2", "mean": -2.59, "tensor": [[-1.26, 0, 0], [0, -2.84, 0], [0, 0, -3.67]]}], "infrared_active_frequencies_cm-1": [60, 181, 190, 231, 271, 324, 457, 473, 528], "permittivity_that_each_adds": [20.5, 6.68, 2.84, 0.05, 7.2, 0.56, 0.01, 0.9, 1.95], "other_optical_frequencies_cm-1": [105, 381, 455, 485, 614, 828], "highest_polar_longitudinal_frequency_cm-1": 859}, "ground_state": {"method": "r²SCAN+U", "program": "dft", "energy_above_hull_meV_per_atom": 74, "magnetic_order": "antiferromagnetic"}, "notes_on_the_results": {"notes": ["Perturbation theory here doesn't take r²SCAN with spin, so the electronic permittivity is HSE06's, on the same structure. The field's k-mesh was a little too coarse. So HSE06's response is corrected by half of the change that PBEsol+U shows from that mesh to a converged one, since HSE06's electronic permittivity changed by about that share in our tests. Uncorrected, the mean electronic permittivity is 4.45.", "Of the 40.7 that the ions add to the mean permittivity, 20.5 comes from the vibration at 60 cm⁻¹ (kinetic energy 43% W, 42% Y and 15% O), 7.20 from that at 271 cm⁻¹ (72% O and 27% Y) and 6.68 from that at 181 cm⁻¹ (54% Y and 43% O). The polar vibrations' mean frequency, weighted by what each adds and taken over inverse squares, is 82 cm⁻¹.", "The lowest optical vibration's kinetic energy is 43% W, 42% Y and 15% O, and the highest one's 100% O.", "The structure's symmetry forbids piezoelectricity.", "For comparison, the crystal was relaxed again and calculated wholly in PBEsol, with a U of 6.2 eV on W. Its volume there is 0.7% smaller. That gives a mean electronic permittivity of 4.85 and a static one of 30.3, with the lowest vibration at 82 cm⁻¹. That relaxation, and any run in PBEsol with phonons or Berry phases, count in this record's times, but not in its values.", "The remaining notes are on the crystal's structure and ground state.", "Another structure of this formula, one built by analogy in space group P2/c, lies 70 meV per atom below the crystal.", "A U works against bonds between atoms of Mo or W, and favours moments in their place: in our tests with r²SCAN, it removed the pairs of MoO₂'s measured structure, and took the real La₂Mo₂O₇ from 9 to 67 meV per atom above the hull. Here such atoms have moments and lie near enough to bond, so those moments, the structure and any gap may be false, and the crystal may seem more stable than it is."]}, "run_times": {"this_property": ["r²SCAN+U finite-difference Γ-point phonons with their ground state (24 atoms, 60 k-points, spin-polarised): 16 min on 16 vCPUs (AMD EPYC).", "r²SCAN+U single point with Berry-phase polarisation, 17 runs (24 atoms, 135 k-points, spin-polarised): 83 s to 4.5 min each on 16 vCPUs (AMD EPYC), summing to 50 min.", "HSE06 single point (24 atoms, 16 k-points, spin-polarised): 2.4 min on 16 vCPUs (AMD EPYC).", "HSE06 DFPT permittivity and Born charges with their ground state (24 atoms, 16 k-points, spin-polarised): 21 min on 32 vCPUs (AMD EPYC).", "PBEsol+U single point, 7 runs (24 atoms, spin-polarised): from 6 s (16 k-points, light settings) to 34 s (140 k-points) on 4 vCPUs, summing to 1.7 min.", "PBEsol+U single point (24 atoms, 140 k-points, spin-polarised): 12 s on 16 vCPUs (AMD EPYC).", "PBEsol+U search for the lowest filling of the orbitals, 3 runs (24 atoms, 18 k-points, spin-polarised, light settings): 10 to 94 s each on 4 vCPUs, summing to 1.9 min.", "PBEsol+U single point with band energies, 3 runs (24 atoms, 140 k-points, spin-polarised): from 15 s (bands at 15 k-points) to 21 s (bands at 67 k-points) on 16 vCPUs (AMD EPYC), summing to 55 s.", "PBEsol+U single point with band energies, 3 runs (24 atoms, 140 k-points, spin-polarised): from 43 s (bands at 24 k-points) to 99 s (bands at 67 k-points) on 4 vCPUs (Intel Xeon), summing to 3.7 min.", "PBEsol+U DFPT permittivity and Born charges with their ground state, 2 runs (24 atoms, spin-polarised): 80 s (16 k-points) and 4.7 min (60 k-points, 240-point k-mesh for the field's response in a reduced basis) on 16 vCPUs (AMD EPYC).", "PBEsol+U relaxation (24 atoms, 36 k-points, spin-polarised, 6 steps): 40 s on 4 vCPUs (Intel Xeon Platinum 8259CL).", "PBEsol+U DFPT Γ-point phonons, permittivity and Born charges with their ground state (24 atoms, 60 k-points, 240-point k-mesh for the field's response in a reduced basis, spin-polarised): 31 min on 16 vCPUs (AMD EPYC).", "Together these used 40 vCPU-hours."]}}